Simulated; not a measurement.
{"formula": "TaVRu2Sb2", "space_group": "Pm", "property": "spin–orbit splittings at the band edges", "method": {"name": "r²SCAN with spin–orbit coupling", "program": "dft", "known_error": "In our tests on 11 semiconductors with no atom heavier than tellurium, r²SCAN's split-off energies were typically 5% under the measured ones (in Carrier and Wei, arXiv:cond-mat/0403409), while its gaps are usually too narrow, and its spin splittings have had only one test against measurement (Sakano et al., arXiv:1205.3005)."}, "notes": ["The bands, and so the gap, were made self-consistent with spin–orbit coupling, with no atom moved.", "Coordinates of k are in the reciprocal axes of the conventional cell."], "caution": "Some of these results are doubtful; see the notes after them.", "values": {"r²SCAN_gap_without_the_coupling_eV": 0.48, "r²SCAN_gap_with_the_coupling_eV": 0.46, "valence_top_at": "zone-boundary point k = (0, 0.5, 0)", "conduction_bottom_at": "zone-boundary point k = (0, 0.5, 0.5)", "valence_spin_splitting_meV": 0, "valence_spin_splitting_coefficient_α_eV_Å": 0.15, "conduction_spin_splitting_meV": 0, "conduction_spin_splitting_coefficient_α_eV_Å": "under 0.05"}, "structure": {"cell": {"a": 8.6, "b": 4.308, "c": 12.899, "beta": 109.45}, "sites": [["Ta", "1a", 0, 0, 0], ["Ta", "1a", 0.2471, 0, 0.4984], ["Ta", "1a", 0.498, 0, -0.0001], ["Ta", "1b", 0.6239, 0.5, 0.7484], ["V", "1a", 0.7481, 0, 0.4966], ["V", "1b", 0.1213, 0.5, 0.7464], ["V", "1b", 0.3746, 0.5, 0.2498], ["V", "1b", 0.8729, 0.5, 0.2499], ["Ru", "1a", 0.1836, 0, 0.8715], ["Ru", "1a", 0.4387, 0, 0.3736], ["Ru", "1a", 0.6873, 0, 0.8746], ["Ru", "1a", 0.9317, 0, 0.3722], ["Ru", "1b", 0.0644, 0.5, 0.1278], ["Ru", "1b", 0.3071, 0.5, 0.624], ["Ru", "1b", 0.5608, 0.5, 0.1269], ["Ru", "1b", 0.8123, 0.5, 0.6209], ["Sb", "1a", 0.125, 0, 0.251], ["Sb", "1a", 0.3716, 0, 0.7489], ["Sb", "1a", 0.6229, 0, 0.2496], ["Sb", "1a", 0.8736, 0, 0.745], ["Sb", "1b", 0.2477, 0.5, 0.9983], ["Sb", "1b", 0.4996, 0.5, 0.4976], ["Sb", "1b", 0.7507, 0.5, 0.0026], ["Sb", "1b", 0.9947, 0.5, 0.4957]], "relaxed_in": "r²SCAN", "starting_structure": "a calculated one from the Open Quantum Materials Database"}, "ground_state": {"method": "r²SCAN", "program": "dft", "energy_above_hull_meV_per_atom": 14, "magnetic_order": "none"}, "notes_on_the_results": {"notes": ["r²SCAN's gap with the coupling, 0.46 eV, is well under HSE06's with spin–orbit coupling, 1.13, which can make the spin splittings many times too large.", "Without the coupling, neither edge is a threefold level that lies clear of the other bands, so no split-off energy is given.", "Spins at the valence edge: the band's two branches lie within 1 meV of each other. Near the zone-boundary point k = (0, 0.5, 0) they part by 2αk, with a linear coefficient α of 0.15 eV Å along [0 1 0] and next to nothing across it. The spins keep mostly to one axis, roughly along [1 0 0]. Their component along it makes up 100% of their squared length, with each direction of k weighted by its splitting squared. Rashba's pattern makes up 57% of the spins' squared length, with the same weights.", "Spins at the conduction edge: the band's two branches lie within 1 meV of each other. Near the zone-boundary point k = (0, 0.5, 0.5) they have no splitting that is linear in k, or one with a coefficient under 0.05 eV Å. The fit gives about 0.024, which is too small to be resolved here.", "The remaining notes are on the crystal's structure and ground state.", "In r²SCAN, a gap as narrow as this crystal's is often half the real one, or less."]}, "run_times": {"this_property": ["r²SCAN+SOC single point with band energies (24 atoms, 48 k-points, with a search for the band edges over many further k-points): 7.8 min on 16 vCPUs (Intel Xeon)."]}}